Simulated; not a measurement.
{"material": "an amorphous solid of 34.0% Si, 66.0% Te by atoms", "nominal_atomic_percent": {"Si": 34.0, "Te": 66.0}, "how_its_cells_were_made": "A learned potential (a NEP) cooled 6 melts of about 100 atoms (starting temperature 1200 K) at 0.7 K/ps, under 0.3 GPa, and another, PET-MAD, annealed them. VASP, in r²SCAN+rVV10 without spin, then relaxed each glass's atoms and volume at 0 K. The melts were cooled under a load, which was chosen to bring six trial glasses near their measured densities. So fast a quench leaves more disorder than a real glass has, and the composition may really crystallise or unmix.", "cells": 6, "density": {"method": "The volume that VASP's r²SCAN+rVV10 gave after the learned potential's quench.", "known_error": "It was about 4% under the measured density in 32 chalcogenide glasses and films.", "g_per_cm3": 4.39}, "thermal_conductivity": {"method": "Calculated by the harmonic theory of Allen and Feldman, in r²SCAN+rVV10 without spin, by our plane-wave PAW DFT code. That relaxed each cell's atoms again at its volume, to 0.003 eV/Å, and found its force constants by perturbation theory, at 300 eV and Γ. They were interpolated to 4×4×4 wavevectors, with the long-ranged forces of the Born charges. Those forces are left out in cell 2, where the filled and empty levels at that k-point, which may be a defect's, lie within 0.5 eV, and the levels there are smeared by 0.05 eV. A mode's diffusivity sums its couplings to the others by the heat flux, and we gave that sum's delta function a Gaussian's standard deviation of 0.34 meV, which is four spacings of the lower half of the modes. The modes have Bose–Einstein statistics, and the structure is frozen at every temperature. Anharmonicity, the long free paths of sound waves, any electrons' heat and a film's interfaces are left out.", "known_error": "It usually reads low, and it failed its check on changes. For about 35 chalcogenide glasses and films at room temperature, it gave a median of about 0.75 of the measured value, and 0.6 to 1.15 for eight in ten. Most bulk selenides read about 0.7, as did Ge₂Sb₂Te₅, the best-measured film, while one laboratory's films and two Te-rich glasses mostly read high. It followed the changes among bulk Ge–Ga–Se glasses, but among like tellurides it did worse than assuming none. Other temperatures are unchecked, and many such glasses soften or crystallise below 600 K.", "numerical_tests": "In tests on about ten chalcogenide cells, another k-point moved the value at 300 K by up to 4%, and the recommended 500 eV by about 1% at most. Leaving out the Born charges' forces lowered it by 2 to 6%. VASP's force constants, with our own sum, gave 7% more in one cell. Twice the atoms moved GeSe₂'s by −1 ± 3%.", "at_300_k_w_per_m_k": 0.119, "its_standard_error_over_the_cells": 0.003, "by_cell_at_300_k_w_per_m_k": {"1": 0.107, "2": 0.121, "3": 0.114, "4": 0.124, "5": 0.12, "6": 0.128}, "thermal_diffusivity_at_300_k_mm2_per_s": 0.111, "by_temperature_w_per_m_k": {"100 K": 0.106, "150 K": 0.112, "200 K": 0.116, "250 K": 0.118, "300 K": 0.119, "400 K": 0.121, "500 K": 0.121, "600 K": 0.122}}, "minimum_thermal_conductivity": {"method": "Cahill and Pohl's formula, for comparison, with the speeds of sound from Voigt's averages of VASP's r²SCAN+rVV10 elastic constants. For those a learned potential proposed how the ions follow a strain.", "known_error": "It reads high. For about 35 chalcogenides, the value at 300 K was a median 1.3 times the measured one, and 1.1 to 2.1 for eight in ten. Such cells' Young's moduli average about 14% under the measured ones, so the speeds are probably a little low.", "longitudinal_and_transverse_speeds_km_per_s": [2.31, 1.3], "at_300_k_w_per_m_k": 0.25, "at_high_temperature_w_per_m_k": 0.25}, "thermodynamics": {"method": "Our harmonic sums over the same r²SCAN+rVV10 modes of our DFT code, at constant volume.", "known_error": "They weren't checked against measurements. They leave out anharmonicity, expansion, the glass transition and the configurational entropy.", "heat_capacity_j_per_g_k": {"100 K": 0.173, "150 K": 0.206, "200 K": 0.225, "250 K": 0.238, "300 K": 0.245, "400 K": 0.254, "500 K": 0.258, "600 K": 0.26}, "vibrational_entropy_at_300_k_j_per_k_and_mole_of_atoms": 40.8, "zero_point_energy_mev_per_atom": 31.4}, "vibrations": {"method": "Our sums over the same harmonic r²SCAN+rVV10 modes and Allen–Feldman diffusivities of our DFT code, with the cells pooled. A participation ratio is 1 where all atoms share a mode's energy equally.", "known_error": "They weren't checked against measurements. In four cells of various glasses, VASP's wavenumbers agreed within about 5 cm⁻¹ (root mean square). So small a cell describes the lowest band poorly, and overstates a localised mode's participation ratio.", "columns": ["per cent of the modes", "their mean diffusivity in mm²/s", "per cent of the conductivity at 300 K", "their mean participation ratio at Γ", "per cent of the infrared intensity at Γ, by the Born charges of cells 1, 3, 4, 5 and 6"], "by_wavenumber_per_cm": {"0 to 50": [19.0, 0.269, 50.0, 0.33, 1.4], "50 to 100": [29.6, 0.126, 36.1, 0.36, 5.7], "100 to 150": [13.6, 0.038, 4.9, 0.19, 4.4], "150 to 200": [4.4, 0.004, 0.2, 0.05, 2.1], "200 to 250": [2.8, 0.005, 0.1, 0.06, 6.2], "250 to 300": [3.2, 0.011, 0.3, 0.05, 12.3], "300 to 350": [11.0, 0.047, 4.2, 0.12, 43.3], "350 to 400": [11.3, 0.049, 4.2, 0.12, 21.2], "400 to 450": [2.0, 0.003, 0.0, 0.04, 2.0], "450 to 500": [2.8, 0.003, 0.0, 0.03, 1.5], "500 to 550": [0.2, 0.0, 0.0, 0.03, 0.1]}}, "dielectric_response": {"method": "Perturbation theory in r²SCAN+rVV10 by our DFT code, on one shifted k-point, with the ions' part from the harmonic modes at Γ. One soft mode can dominate that part in a cell, so these are medians over cells 1, 3, 4, 5 and 6.", "known_error": "These weren't checked against measurements, and defect levels in a quenched cell's gap can inflate them. In 99 chalcogenide cells the electronic constant was a median 6% above that of a method in VASP, and the static one 9%. In cells 1, 3 and 6, the program warned that the k-points may be too few for this response.", "electronic_dielectric_constant": 8.97, "static_dielectric_constant": 12.3, "mean_born_charges_e": {"Si": 1.65, "Te": -0.85}}, "run_times": ["melt and quench on a learned NEP in LAMMPS, and an anneal on PET-MAD-S 1.6, 6 runs (100 atoms): 956 to 1,045 s each on 4 vCPUs (AMD EPYC).", "r²SCAN+rVV10 relaxation, perturbation theory with a field and Allen–Feldman sums in our DFT code, 5 runs (100 atoms): 1,196 to 2,439 s each on 16 vCPUs (AMD EPYC).", "r²SCAN+rVV10 relaxation, perturbation theory and Allen–Feldman sums in our DFT code (100 atoms): 2,382 s on 16 vCPUs (AMD EPYC)."]}